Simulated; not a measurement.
{"fragment": "C", "formula": "C", "covered_by": "I*, 3 in the cell, or 3.3 a nm²", "face": "CoAl(110)", "about": "Part of a network of reactions for the thermal atomic layer deposition of CoAl on itself. The slab was cut from the crystal at rev-vdW-DF2's lattice (a = 2.839 Å), and is 6.2 Å thick, with its lowest 50% of atoms held and Al and Co outermost. It's the face that NiAl and RhAl have lowest in rev-vdW-DF2, and its surface energy is 5% above that of CoAl's own lowest, (210), at the middle of the film's range of chemical potentials. In rev-vdW-DF2's tests of this slab with Cl, CO and an adatom, a finer k-mesh than the energies' moved an energy of adsorption by up to 0.02 eV (0.8%), a wider cell (where the site was the same) by 0.006 eV (0.3%), and more held layers by 0.04 eV (1.9%), where the percentages are of those energies' mean size. The clean slab has no moment in rev-vdW-DF2, but r²SCAN+rVV10 has a magnetic state that is 41 meV an atom lower, which isn't used.", "method": "Plane-wave PAW DFT in our DFT code. rev-vdW-DF2 made the structures and vibrations, from starts that learned potentials proposed, and r²SCAN+rVV10, optB88-vdW and RPBE are single points on those structures. optB88-vdW is close kin to rev-vdW-DF2, so their agreement shows little. RPBE has no dispersion, so it binds large fragments too weakly, to the slab and to each other. A star marks what is adsorbed. Energies are electronic, with no zero-point energy unless they say so. PET-MAD ran with D3 dispersion. The slab is Al32Co32, with its lowest 32 atoms held, in a cell of 0.91 nm² by 22.5 Å, with a dipole correction. Its k-mesh is 2×2 shifted for structures and 3×3 shifted for energies, which are extrapolated from a Gaussian smearing of 0.2 eV. Each energy had a search for lower electronic states. rev-vdW-DF2's also tested for a magnet, and the other methods have spin only where it found one. In a bond or a structure the slab's atoms are marked (s) and the layer's (l), and z is from the slab's highest atom under the layer alone. Atoms count as bonded within 1.22 times the sum of their covalent radii plus 0.1 Å, and hollows of different stacking aren't told apart. Wavenumbers are with the slab held still, so by the reduced mass the stretch of a bond to one of its atoms is too low, by up to about half where that atom is much the lighter. The layer is held still too, so the stretch of a heavy atom's bond to one of its light atoms can be several times too low. The layer's copies are spectators, and whatever the equation names is added to them. Every structure has that same count, which stay whole on the slab but are arranged anew, and its energy is taken against the layer alone, as its own search arranged it, which needn't be the lowest way. What is added can squeeze the spectators into the rest of a small cell, which can cost more than on a wide face at this coverage. Only a metal atom that is added, bare or in a complex, may bond to spectators, and not if one of its ligands is their like. Any other bond to one counts as another species, and so as another step. Whether such a layer would form, or last at a process's temperature, isn't tested here.", "the_layer_alone_in_rev-vdW-DF2": {"copies_by_their_bonds": {"I to 2 Al and 2 Co": 3}}, "known_errors": ["Against 9 binding energies of H, O and small molecules on Ru, Rh and Ir, derived from measurements, the mean absolute error was 0.33 eV (29% of the mean size) in rev-vdW-DF2, 0.49 (43%) in r²SCAN+rVV10, 0.33 (29%) in optB88-vdW and 0.29 (25%) in RPBE. In rev-vdW-DF2, all of them were too strong. RPBE's error is mostly that of NH₃ and two alkanes, which it binds too weakly or not at all. In rev-vdW-DF2, 7 differences between them of over 0.2 eV (0.61 on average) were 25% off, and 100% had the right sign. So rev-vdW-DF2 missed our pass mark (0.2 eV and 25%, with differences under 50% off and 85% right in sign). Trends between faces are barely tested. No measured case had a halogen, a precursor or a large ligand, or was on Mo or a compound.", "That check is of clean faces. Among spectators only two values were checked, water's binding among O on Ru and CO's barrier to burning among O on Rh (with 0.44 of a layer, against the measured 0.5), and the mean absolute error was 0.18 eV (20% of the mean size) in rev-vdW-DF2, 0.33 (37%) in r²SCAN+rVV10, 0.18 (21%) in optB88-vdW and 0.27 (30%) in RPBE. These are too few for a pass.", "A lower arrangement may exist. A fragment that is no step's reactant has seldom had such a start.", "Of 161 random states and tops on covered faces, a search twice as long from another seed found one lower by over 0.1 eV for 29 (18%), by 1.12 eV at most, and only a higher one for 25. It found one for 1 of the 2 that had none.", "In 14 random cases with no spin in the narrower cells, VASP's r²SCAN+rVV10 gave the saddles' heights over their two ends within 0.008 eV of this program's on average (1.0% of their mean size), and 0.04 eV at worst."], "search": "The learned potential PET-MAD relaxed 72 starts, and then 32 changes to the lowest. One more had DFT's state on the clean face, held while the spectators settled. Another learned potential relaxed the lowest again. DFT relaxed 4 of the proposed structures.", "reaction": "CH4(g) → C* + 2 H2(g)", "its_energy_eV": {"covered": {"rev-vdW-DF2": 1.55, "r²SCAN+rVV10": 1.54, "optB88-vdW": 1.62, "RPBE": 2.04, "range": "0.50 eV, 30% of their mean size (0.08 eV without RPBE)", "signs": "agree"}, "clean": {"rev-vdW-DF2": 1.47, "r²SCAN+rVV10": 1.5, "optB88-vdW": 1.51, "RPBE": 1.95}}, "rise_from_the_clean_face_eV": {"rev-vdW-DF2": 0.08, "r²SCAN+rVV10": 0.04, "optB88-vdW": 0.1, "RPBE": 0.09, "range": "0.06 eV, of values near zero (0.06 eV without RPBE)", "signs": "agree"}, "in_rev-vdW-DF2": {"bonded": "C to 3 Al and 2 Co", "bonded_on_the_clean_face": "C to 3 Al and 2 Co", "bonds_to_the_slab_Å": {"C1–Co(s)": [1.74, 1.74], "C1–Al(s)": [2.03, 2.03, 2.45]}, "bader_charge_e": -1.63, "work_function_eV": {"the_layer_alone": 4.6, "with_it": 4.51}, "wavenumbers_cm-1": "387 623 852", "to_the_nearest_spectators_Å": ["C1–I(l) 4.19", "C1–I(l) 4.20", "C1–I(l) 5.92"], "structure_Å": "C1 0.00 0.00 0.38; Al(s) 0.00 0.00 -2.07; Al(s) 1.61 -1.14 -0.10; Al(s) -1.61 1.14 -0.10; Co(s) -0.96 -1.36 -0.12; Co(s) 0.96 1.36 -0.12; I(l) 3.12 -2.21 2.11; I(l) -3.12 2.21 2.11; I(l) 3.27 4.64 2.07"}, "run_times": ["a search for a fragment's layers with the learned potential PET-MAD (74 atoms): 1,195 s on 16 vCPUs (AMD EPYC).", "anneals by molecular dynamics, and relaxations with a learned potential, and not DFT (67 atoms): 94 s on one shared H100.", "relaxations with a learned potential, and not DFT, 2 runs (67 to 68 atoms): 1 s each on one shared H100.", "rev-vdW-DF2 relaxation of a slab in our DFT code, 8 runs (67 to 68 atoms): 33 to 75 s each on 16 vCPUs (AMD EPYC, Intel Xeon).", "rev-vdW-DF2 single point on a slab in our DFT code, with a search for lower electronic states, 3 runs (67 to 68 atoms): 28 to 292 s each on 16 vCPUs (AMD EPYC, Intel Xeon).", "a search for a fragment's poses with the learned potential PET-MAD (65 atoms): 69 s on 16 vCPUs (AMD EPYC).", "a search for a fragment's poses among spectators with the learned potential PET-MAD (68 atoms): 126 s on 16 vCPUs (AMD EPYC).", "a search for spectators' places around a held fragment with the learned potential PET-MAD (68 atoms): 107 s on 16 vCPUs (Intel Xeon).", "r²SCAN+rVV10 single point on a slab in our DFT code, with a search for lower electronic states, 2 runs (67 to 68 atoms): 112 to 235 s each on 16 vCPUs (AMD EPYC, Intel Xeon).", "optB88-vdW single point on a slab in our DFT code, with a search for lower electronic states, 2 runs (67 to 68 atoms): 41 to 82 s each on 16 vCPUs (AMD EPYC, Intel Xeon).", "RPBE single point on a slab in our DFT code, with a search for lower electronic states, 2 runs (67 to 68 atoms): 31 to 64 s each on 16 vCPUs (AMD EPYC, Intel Xeon).", "rev-vdW-DF2 force constants of an adsorbate by finite differences in our DFT code (68 atoms): 49 s on 16 vCPUs (AMD EPYC)."]}